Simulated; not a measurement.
{"formula": "FeCrF6", "space_group": "R-3", "property": "magnetocrystalline anisotropy and orbital moments", "method": {"name": "r²SCAN with spin–orbit coupling, in the projected form, by second variation, without the spins' canting", "program": "dft", "known_error": "On insulators with first-row d³ or high-spin d⁵ ions in our tests, it missed the measured anisotropy by up to 0.35 meV per magnetic atom. On eight of those in the DFT code, second variation missed by up to 0.13 meV, which was half of that crystal's measured value, and gave the wrong sign for one with a tiny anisotropy. r²SCAN has no unique form for spins that can tilt. On 60 random magnets with small cells, in the DFT code but with older PAW data and coarser k-meshes, the spin–orbit part in its multicollinear form, which we trust less, differed from the projected form's by a median of 21%, and had the other sign for 6."}, "notes": ["In the calculated order, spins are opposed in all of the Cr–Fe pairs at 3.65 Å and in none of the Cr–Cr pairs at 5.00 Å. The real crystal's pattern can be another.", "The anisotropy is for 0 K, and includes the dipolar energy. We haven't tested the orbital moments against measurements.", "The remaining notes are on the crystal's structure and ground state.", "In our tests on five chlorides and bromides, the gap in r²SCAN with a U was up to 1.5 eV too narrow. We have tested no fluoride, whose gap may be several eV too narrow.", "r²SCAN+U can choose the wrong magnetic order, or give one to a crystal that really has none."], "caution": "Some of these results are doubtful; see the notes after them.", "values": {"anisotropy_constant_MJ_per_m3": -0.11, "anisotropy_energy_meV_per_magnetic_atom": -0.032, "easy_plane_at_right_angles_to": "c", "direction_is_clear_of_the_known_error": false, "spin_magnetisation_T": 0.24, "orbital_moments_μB": {"spins along c": {"Fe": 0.014, "Cr": -0.028}, "spins along a": {"Fe": 0.015, "Cr": -0.028}}}, "structure": {"cell": {"a": 5, "c": 13.369}, "sites": [["Fe", "3a", 0, 0, 0], ["Cr", "3b", 0, 0, 0.5], ["F", "18f", 0.0035, 0.3796, 0.2494]], "relaxed_in": "r²SCAN+U (U = 2.5 eV on Fe and 1 eV on Cr)", "starting_structure": "a calculated one from the Alexandria database"}, "ground_state": {"method": "r²SCAN+U", "program": "dft", "energy_above_hull_meV_per_atom": 3, "magnetic_order": "ferrimagnetic"}, "notes_on_the_results": {"notes": ["Spin–orbit coupling is added to the collinear state by second variation. In r²SCAN the spin moments within atomic spheres are Fe 4.02, Cr −2.32, F 0.07 μB. This calculation leaves out the U, so its moments and gap differ from the ground state's. The magnetic atoms are taken to be those of Fe and Cr. Without spin–orbit coupling, and on a rough k-mesh, the gap is about 1.7 eV.", "The spins come out lying in the plane at right angles to c. Along c they cost 0.0324 meV per magnetic atom more, so K = −0.108 MJ/m³. K is less than semilocal functionals usually miss by in an insulator, so which direction is easier isn't settled.", "In meV per magnetic atom, the energy along a less that along c is made of −0.0244 from spin–orbit coupling in second variation and −0.0080 from the dipolar fields between the atoms (without a sample's shape). Half the change in each element's spin–orbit energy is Fe −0.0124, Cr −0.0067, F −0.0050. That splits what two elements cause together equally between them, and would add up to the first part if second order were exact.", "Orbital moments are means over a site's atoms, projected on orthogonalised (Löwdin) atomic orbitals, in second variation, and positive where parallel to the atom's spin.", "The anisotropy field 2|K|/M would be 1.12 T, but no field, magnetic hardness or energy product is given as a value, since K's sign isn't settled.", "The dipolar part is summed over the spin density of the run without spin–orbit coupling. It leaves out each atom's field on itself, taking an atom to be all the points that lie nearest to it. With touching spheres as the atoms, it would be −0.0087 meV per magnetic atom, in place of −0.0080.", "In its projected form, r²SCAN sees the spin density only along the direction that is being tested, so a tilt of the spins away from that direction has no exchange field. Symmetry lets the spins cant when they lie along some of these directions. The projected form leaves out the energy of that canting, which can exceed the whole anisotropy, and reverse its sign. Second variation in the multicollinear form, which includes canting but can also give an ion a false anisotropy, above all one of spin ½, would make the whole energy along a less that along c −0.063 meV per magnetic atom, in place of −0.032.", "The finest k-mesh has 784 points, with a smearing of 0.05 eV. The directions are compared by their free energies at that smearing. The PAW data and the cutoff, of 627 eV, are the defaults of the DFT code."]}, "run_times": {"this_property": ["r²SCAN single point (8 atoms, 98 k-points, spin-polarised): 15 s on 4 vCPUs (Intel Xeon).", "NumPy and SciPy, dipolar sum over the spin density: 8 s on 4 vCPUs (Intel Xeon).", "r²SCAN single point with force-theorem magnetic anisotropy, continued from the converged state, 3 runs (8 atoms, 98 k-points, spin-polarised): from 34 s to 3.1 min (784-point k-mesh for the non-self-consistent bands) on 4 vCPUs (Intel Xeon), summing to 5.4 min.", "Together these used 23 vCPU-minutes."]}}